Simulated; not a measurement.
{"formula": "Ni3CoSe2S2", "space_group": "Cmm2", "property": "Bader charges", "method": {"name": "r²SCAN, with Bader's analysis of the density", "program": "our DFT code", "known_error": "In our tests on over 100 crystals, our DFT code's and VASP's mean charges of an element differed by 0.01 e in the median, and by about 0.3 e at most, in perchlorates, where our DFT code's match a calculation with all the electrons."}, "notes": ["A Bader charge is not an oxidation state: in a salt it's usually smaller, and in an alloy it also counts how the atoms share the space.", "Our own script averages the atoms' charges, and gives any maximum of the density on a bond between two like atoms of a non-metal or metalloid to those atoms.", "Electrons between the atoms, as in an electride, count as an atom's unless the density has a maximum there.", "The remaining notes are on the crystal's structure and ground state.", "Without a U, r²SCAN can turn an insulating sulfide or selenide with moments into a metal, as r²SCAN did GaV₄S₈ in our tests, though most such metals had no gap in HSE06 either.", "r²SCAN can give a metal moments that are too large, or that the real one lacks, and can choose the wrong order."], "values": {"mean_charges_e": {"Ni": 0.45, "Co": 0.57, "Se": -0.38, "S": -0.59}, "mean_basin_volumes_Å3": {"Ni": 12.3, "Co": 10.4, "Se": 24.6, "S": 21.8}}, "structure": {"cell": {"a": 7.265, "b": 7.434, "c": 5.187}, "sites": [["Ni", "2a", 0, 0, 0], ["Ni", "4c", 0.25, 0.25, 0.4758], ["Co", "2a", 0, 0, 0.4922], ["Se", "4d", 0.2632, 0, 0.746], ["S", "4e", 0, 0.2379, 0.2459]], "relaxed_in": "r²SCAN", "starting_structure": "a calculated one from the Open Quantum Materials Database"}, "ground_state": {"method": "r²SCAN", "program": "our DFT code", "energy_above_hull_meV_per_atom": 67, "magnetic_order": "ferromagnetic"}, "run_times": {"this_property": ["Our DFT code, r²SCAN single point with Bader charges (8 atoms, 800 k-points, spin-polarised): 85 s on 16 vCPUs (AMD EPYC)."]}}